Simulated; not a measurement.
{"formula": "Ba3Ca2(PO4)3F", "space_group": "P6_3/m", "property": "lattice thermal conductivity", "of": {"temperature_K": 300}, "method": {"name": "harmonic phonons by finite displacements in r²SCAN", "program": "Our DFT code for the forces and phonopy 4.13 for the interpolation, with our own scripts for the force constants and sums", "known_error": "In our tests of r²SCAN, 11 of 136 crystals with a measured structure had an imaginary mode, and in 7 crystals whose lowest mode was at 20i to 73i cm⁻¹, VASP's lay within 9 cm⁻¹ of it."}, "notes": ["The remaining notes are on the crystal's structure and ground state.", "The gap in r²SCAN is typically 20 to 30% too narrow, by our tests."], "caution": "Some of these results are doubtful; see the notes after them.", "structure": {"cell": {"a": 9.851, "c": 7.427}, "sites": [["Ba", "6h", 0.0263, 0.2655, 0.25], ["Ca", "4f", "1/3", "2/3", 0.5043], ["P", "6h", 0.4178, 0.3827, 0.25], ["O", "6h", 0.1399, 0.6247, 0.25], ["O", "6h", 0.5465, 0.1443, 0.25], ["O", "12i", 0.0732, 0.3514, 0.5825], ["F", "2a", 0, 0, 0.25]], "relaxed_in": "r²SCAN", "starting_structure": "a calculated one from the Open Quantum Materials Database"}, "values": {"conductivity_W_per_m_K": null}, "ground_state": {"method": "r²SCAN", "program": "our DFT code", "energy_above_hull_meV_per_atom": 28, "magnetic_order": "none"}, "notes_on_the_results": {"notes": ["No conductivity was calculated, since the Boltzmann equation needs every phonon to be real.", "There are imaginary modes at 4 of the 4 wavevectors that were calculated. The lowest calculated mode is 84i cm⁻¹ at M. It has 46% of its kinetic energy on F, 39% on O and 13% on Ca. F moves furthest. So the crystal would distort at 0 K, unless zero-point motion prevents it. Heat can make such a structure stable, which harmonic phonons can't show."]}, "run_times": {"this_property": ["Our DFT code, r²SCAN single point, 108 runs: from 18 s (42 atoms, 48 k-points) to 3.0 min (84 atoms, 24 k-points) on 16 vCPUs, summing to 2.6 h.", "Our DFT code, r²SCAN DFPT permittivity and Born charges with their ground state (42 atoms, 3×3×3 k-mesh, further k-points of its own for the field's response): 55 s on 16 vCPUs (Intel Xeon).", "phonopy, phonon spectrum and thermal properties from given force constants (42 atoms): 12 s on 4 vCPUs (AMD EPYC).", "phonopy, phonon density of states from given force constants (42 atoms): 5 s on 4 vCPUs (AMD EPYC).", "Together these used 42 vCPU-hours."]}}